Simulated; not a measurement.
{"formula": "Rb4NaCr3Br12", "space_group": "Im-3m", "property": "electric field gradients and quadrupole couplings", "method": {"name": "r²SCAN+U+rVV10 (U = 1 eV on Cr)", "program": "dft", "known_error": "In our tests on 74 crystals, none a known magnet or with a U, 83 quadrupole couplings lay typically 10% from the measured ones, but small ones can be far off, and in four salts with nearly degenerate d orbitals Fe's Mössbauer splittings were mostly 1.6 to 3 times too large."}, "notes": ["The gradients are for atoms at rest. Vzz is the tensor's principal value of largest size. A coupling is the size of eQVzz/h, for the isotope's tabulated quadrupole moment Q (Stone, IAEA, INDC(NDS)-0833, 2021). A site's number counts its element's sites in the structure's order.", "The gradients are those of the magnetic state, whose order, uneven filling of the orbitals or slight distortion can give a site a gradient or an asymmetry that the structure's symmetry forbids. Where it makes a site's atoms differ, the largest is given. An NQR line leaves out the hyperfine field of that order, which would split it.", "The remaining notes are on the crystal's structure and ground state.", "r²SCAN+U+rVV10 can choose the wrong magnetic order, or give one to a crystal that really has none."], "caution": "Some of these results are doubtful; see the notes after them.", "structure": {"cell": {"a": 10.572}, "sites": [["Rb", "8c", 0.25, 0.25, 0.25], ["Na", "2a", 0, 0, 0], ["Cr", "6b", 0, 0.5, 0.5], ["Br", "12d", 0.25, 0, 0.5], ["Br", "12e", 0.2644, 0, 0]], "relaxed_in": "r²SCAN+U+rVV10 (U = 1 eV on Cr)", "starting_structure": "a calculated one from the Alexandria database"}, "values": {"sites": {"Rb": {"Vzz_1e21_V_per_m2": -0.02}, "Na": {"Vzz_1e21_V_per_m2": 0.0}, "Cr": {"Vzz_1e21_V_per_m2": 2.17, "asymmetry": 0.0, "isotope": "53Cr", "quadrupole_coupling_size_MHz": 7.86, "highest_NQR_line_MHz": 3.93}, "Br1": {"Vzz_1e21_V_per_m2": 31.0, "asymmetry": 0.0, "Vzz_axis": "along ⟨100⟩ (towards a neighbouring Cr)", "isotope": "79Br", "quadrupole_coupling_size_MHz": 231, "highest_NQR_line_MHz": 116}, "Br2": {"Vzz_1e21_V_per_m2": 21.0, "asymmetry": 0.0, "Vzz_axis": "along ⟨100⟩ (towards a neighbouring Cr)", "isotope": "79Br", "quadrupole_coupling_size_MHz": 157, "highest_NQR_line_MHz": 78.4}}}, "ground_state": {"method": "r²SCAN+U+rVV10", "program": "dft", "energy_above_hull_meV_per_atom": 10, "magnetic_order": "ferromagnetic"}, "notes_on_the_results": {"notes": ["By Löwdin's projections, Br1's p orbital along the axis of Vzz holds 1.68 electrons, and the two across it 1.94 each on average; Br2's p orbital along the axis of Vzz holds 1.74 electrons, and the two across it 1.94 each on average. These counts move charge from anions to cations, so they compare only between sites with like neighbours, and to about 0.03 electron. In our tests such counts followed large changes of a gradient, but not always those of about 10%.", "At Rb and Cr, a coarser mesh of k-points may change the gradient by up to a quarter, or by 0.04 × 10²¹ V/m² where it is small.", "At Rb the asymmetry comes out as 0.00, and 87Rb's coupling and highest NQR line as 0.076 and 0.038 MHz. Only Vzz is given as a value, and it shows only that the gradient is near zero, since in a metal so small a one may be mostly the k-mesh's noise.", "The remaining notes are on the crystal's structure and ground state.", "The Cr ions lie on a symmetry axis and, by a rough count from the net moment, may have their d level partly filled, and no run started from a Jahn–Teller distortion that alternates from ion to ion. So r²SCAN+U+rVV10 could have missed a gap that needs such a distortion, or an order of the orbitals or charges.", "The electrons with a U may settle in several states, and this is the lowest that a search found in this cell.", "The crystal comes out as a metal with its U, which suits insulators: a U favours moments, and an order of charges or orbitals that would open a gap can be missed."]}, "run_times": {"this_property": ["r²SCAN+U+rVV10 single point with electric field gradients, 2 runs (20 atoms, spin-polarised): 52 s (6×6×6 k-mesh) and 54 s (7×7×7 k-mesh) on 16 vCPUs (Intel Xeon).", "r²SCAN+U+rVV10 single point (20 atoms, 256 k-points, spin-polarised): 66 s on 16 vCPUs (Intel Xeon).", "Together these used 46 vCPU-minutes."]}}